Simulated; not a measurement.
{"formula": "C14H9BrN4O", "space_group": "C2/m", "property": "relaxed structure and formation energy", "method": {"name": "r²SCAN+rVV10", "program": "dft", "known_error": "On molecular and organic crystals with hydrogen in our tests, none with a Hubbard U, it put 14 formation energies 0.1 eV per atom below their measured enthalpies, and made volumes 5% too small, on average. Its competing phases and elements may have used any of our builds. Put on one zero, their energies agreed within 0.13 meV per atom in nine of ten, but about one magnetic run in fifty ended in another state."}, "notes": ["The hull is built from a list of measured and predicted phases of these elements, in the same method. Most of those were relaxed by a learned potential and then loosely by DFT, which in a few left the potential's cell as it was.", "The formation energy leaves out zero-point energy, which matters with so much hydrogen.", "The cohesive energy is relative to free atoms, and not to free molecules.", "An organic compound can lie far above the hull and still keep, since its bonds change only over high barriers.", "The groups are judged by their atoms' distances, and leave out bonds to metals.", "A label such as C1 counts that element's sites, in the structure's order.", "The formation energy is relative to graphite, H₂ molecules, O₂ molecules, N₂ molecules and solid Br₂.", "Our list of phases has no other structure of this formula, so none was compared.", "In a crystal of molecules, the gap in r²SCAN+rVV10 was typically 35 to 45% narrower than by G₀W₀ in our tests."], "values": {"formation_energy_eV_per_atom": 0.023, "energy_above_hull_meV_per_atom": 325, "cohesive_energy_eV_per_atom": 5.23, "band_gap_eV": 2.93, "gap_is_direct": true, "least_direct_gap_eV": 2.93, "density_g_per_cm3": 1.76, "volume_Å3_per_atom": 10.73, "magnetic_order": "none", "covalent_groups_of_non_metals_per_formula_unit": {"C14H9BrN4O": 1}, "dimensions_of_bonding": 0, "is_polar": false, "nearest_neighbours_Å": {"C–H": 1.08, "C–O": 1.22, "C–N": 1.32, "C–C": 1.38, "C–Br": 1.88}, "neighbours": {"C1, C2, C3, C4 and C6": "1 H at 1.08 to 1.09 Å and 2 C at 1.39 to 1.40 Å (C–C–C 120 to 121°)", "C5 and C11": "3 C at 1.38 to 1.46 Å", "C7": "1 N at 1.33 Å and 2 C at 1.45 and 1.46 Å", "C8, C12 and C14": "1 H at 1.08 to 1.09 Å, 1 N at 1.32 to 1.34 Å and 1 C at 1.38 to 1.39 Å (N–C–C 108 to 122°)", "C9": "3 N (1 at 1.32, 1 at 1.33 and 1 at 1.41 Å)", "C10": "2 C at 1.38 and 1.39 Å (118° apart) and 1 Br at 1.88 Å", "C13": "1 H at 1.11 Å, 1 O at 1.22 Å and 1 C at 1.45 Å (O–C–C 129°)", "H1, H2, H3, H4, H5, H6, H7, H8 and H9": "1 C at 1.08 to 1.11 Å", "O": "1 C at 1.22 Å", "N1": "1 C at 1.33 Å and 1 N at 1.35 Å (C–N–N 106°)", "N2 and N4": "2 C at 1.32 to 1.34 Å (115 to 116° apart)", "N3": "2 C at 1.34 and 1.41 Å and 1 N at 1.35 Å", "Br": "1 C at 1.88 Å"}, "lowest_mixture_of_other_formulas": [{"formula": "C", "share_of_atoms": 0.431}, {"formula": "NH4Br", "space_group": "P-43m", "share_of_atoms": 0.207, "formation_energy_eV_per_atom": -0.6, "structure_is_from": "the Materials Project"}, {"formula": "NH4CH2O2N", "space_group": "Ibam", "share_of_atoms": 0.19, "formation_energy_eV_per_atom": -0.731, "structure_is_from": "the Materials Project"}, {"formula": "C3H6N6", "space_group": "P2_1/c", "share_of_atoms": 0.172, "formation_energy_eV_per_atom": -0.23}], "energy_above_that_mixture_meV_per_atom": 325}, "structure": {"cell": {"a": 15.066, "b": 6.282, "c": 13.146, "beta": 89.42}, "sites": [["C", "4i", 0.0006, 0, 0.1763], ["C", "4i", 0.0123, 0, 0.7184], ["C", "4i", 0.0722, 0, 0.8872], ["C", "4i", 0.0979, 0, 0.6781], ["C", "4i", 0.1591, 0, 0.8473], ["C", "4i", 0.1711, 0, 0.7418], ["C", "4i", 0.2338, 0, 0.9176], ["C", "4i", 0.2415, 0, 0.3259], ["C", "4i", 0.3037, 0, 0.1703], ["C", "4i", 0.3253, 0, 0.3681], ["C", "4i", 0.3287, 0, 0.9002], ["C", "4i", 0.364, 0, 0.9968], ["C", "4i", 0.3897, 0, 0.8142], ["C", "4i", 0.3982, 0, 0.3021], ["H", "4i", 0.0443, 0, 0.3316], ["H", "4i", 0.0677, 0, 0.1453], ["H", "4i", 0.0637, 0, 0.9691], ["H", "4i", 0.1084, 0, 0.5963], ["H", "4i", 0.1825, 0, 0.3739], ["H", "4i", 0.2377, 0, 0.7103], ["H", "4i", 0.4315, 0, 0.0227], ["H", "4i", 0.4599, 0, 0.8381], ["H", "4i", 0.4659, 0, 0.3297], ["O", "4i", 0.3727, 0, 0.7236], ["N", "4i", 0.2161, 0, 0.0169], ["N", "4i", 0.2297, 0, 0.2253], ["N", "4i", 0.2958, 0, 0.0635], ["N", "4i", 0.3871, 0, 0.2023], ["Br", "4i", 0.3418, 0, 0.5096]], "relaxed_in": "r²SCAN+rVV10", "before_relaxation": {"source": "a measured one from the Crystallography Open Database", "space_group": "C2/m", "cell": {"a": 15.159, "b": 6.476, "c": 13.198, "beta": 90.58}, "sites": [["C", "4i", 0.001, 0, 0.1799], ["C", "4i", 0.0114, 0, 0.7161], ["C", "4i", 0.0711, 0, 0.8846], ["C", "4i", 0.094, 0, 0.6767], ["C", "4i", 0.158, 0, 0.8449], ["C", "4i", 0.1694, 0, 0.7405], ["C", "4i", 0.2334, 0, 0.9176], ["C", "4i", 0.2447, 0, 0.3235], ["C", "4i", 0.3053, 0, 0.1698], ["C", "4i", 0.3275, 0, 0.3662], ["C", "4i", 0.3281, 0, 0.8999], ["C", "4i", 0.3632, 0, 0.9962], ["C", "4i", 0.3871, 0, 0.8145], ["C", "4i", 0.3992, 0, 0.3018], ["H", "4i", 0.0384, 0, 0.3282], ["H", "4i", 0.059, 0, 0.1532], ["H", "4i", 0.0627, 0, 0.9558], ["H", "4i", 0.1011, 0, 0.6053], ["H", "4i", 0.195, 0, 0.3667], ["H", "4i", 0.2269, 0, 0.7125], ["H", "4i", 0.4242, 0, 0.0131], ["H", "4i", 0.4483, 0, 0.831], ["H", "4i", 0.4571, 0, 0.3299], ["O", "4i", 0.3691, 0, 0.7243], ["N", "4i", 0.2159, 0, 0.0148], ["N", "4i", 0.2315, 0, 0.2227], ["N", "4i", 0.2962, 0, 0.0627], ["N", "4i", 0.3886, 0, 0.2023], ["Br", "4i", 0.3445, 0, 0.5085]]}}, "measured": ["Measured at 160 K: a = 15.159 Å, b = 6.476 Å, c = 13.198 Å and β = 90.58° (Acta Crystallographica E, 2007; COD 2214893). The relaxed volume is 4.0% smaller. In the measured cell, the relaxed fractional coordinates put every atom but H within 0.07 Å of its measured place, and every H within 0.22 Å. A measured place of H is often rough, above all where it was found with X-rays, which hardly see H and put it too near the atom that it is bonded to."], "notes_on_the_results": {"notes": ["DFT reaches this structure both by itself and after a learned potential has taken the relaxation's first steps. No distortion of lower symmetry was looked for, except any that an order of spins or orbitals brings, so the crystal may be unstable against one.", "The strongest bonds, judged by their lengths, form separate C₁₄H₉ON₄Br groups, and the shortest contact between those is H–H at 2.08 Å. Between atoms other than H it is O–Br at 2.85 Å.", "No moments survive from a start with parallel spins.", "The band gap is direct, at Γ."]}, "run_times": {"relaxation_and_ground_state": ["The learned potential PET-MAD, first guess at the structure, which DFT may not use (58 atoms): 50 s on 4 vCPUs (AMD EPYC).", "r²SCAN+rVV10 single point, 2 runs (58 atoms, 16 k-points, spin-polarised): 12 to 14 s each on 16 vCPUs (AMD EPYC).", "r²SCAN+rVV10 relaxation, 5 runs (58 atoms): from 10 s (16 k-points, 2 steps) to 29 s (16 k-points, 12 steps) on 16 vCPUs (AMD EPYC), summing to 80 s.", "r²SCAN+rVV10 single point with band energies, 2 runs (58 atoms, 16 k-points): 13 s (bands at 10 k-points) and 16 s (bands at 51 k-points) on 16 vCPUs (AMD EPYC).", "Together these used 39 vCPU-minutes."]}}